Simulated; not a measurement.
{"formula": "K3TbBi2Te6", "space_group": "C2/m", "property": "band gap", "method": {"name": "HSE06, without phonons or spin–orbit coupling, but for the values that name the coupling", "program": "Our DFT code (and our DFT code for the ground state's spin–orbit coupling)", "known_error": "In our tests on 56 compounds of Tl, Pb or Bi, HSE06 without spin–orbit coupling missed the measured gap by 0.5 eV on average, and was usually too wide."}, "notes": ["Real 4f levels can lie within the gap, and absorb light below it.", "In our tests on 16 gaps under 4 eV, HSE06 with the coupling was 0.2 eV narrower than measured on average, and it can be 1 eV narrower in an ionic crystal.", "Coordinates of k are in the reciprocal axes of the conventional cell.", "The remaining notes are on the crystal's structure and ground state.", "Tb is calculated as trivalent, with its 4f electrons held in the core, so their moment and levels are left out. Its PAW file is pslibrary's, regenerated with an added f projector that was set by agreement with VASP."], "structure": {"cell": {"a": 7.836, "b": 13.571, "c": 8.532, "beta": 107.82}, "sites": [["K", "2a", 0, 0, 0], ["K", "4g", 0, 0.331, 0], ["Tb", "2d", 0, 0.5, 0.5], ["Bi", "4h", 0, 0.1663, 0.5], ["Te", "4i", 0.2417, 0, 0.7144], ["Te", "8j", 0.2359, 0.3351, 0.7133]], "relaxed_in": "r²SCAN+rVV10", "starting_structure": "a calculated one from the Alexandria database"}, "values": {"band_gap_eV": 2.3, "gap_type": "indirect", "valence_top_at": "zone-boundary point k = (0, 1, 0)", "conduction_bottom_at": "zone-boundary point k = (0, 0, 0.5)", "least_direct_gap_eV": 2.48, "least_direct_gap_at": "zone-boundary point k = (0, 0, 0.5)", "band_gap_with_spin_orbit_eV": 1.53, "least_direct_gap_with_spin_orbit_eV": 1.71}, "ground_state": {"method": "r²SCAN+rVV10", "program": "Our DFT code, and our DFT code for spin–orbit coupling", "energy_above_hull_meV_per_atom": 4, "band_gap_eV": 2.07, "band_gap_with_spin_orbit_eV": 1.29, "magnetic_order_without_4f_moments": "none"}, "notes_on_the_results": {"notes": ["The gap with spin–orbit coupling is HSE06's, less the 0.77 eV that the coupling takes from the gap in r²SCAN+rVV10 on this structure. That is only an estimate. The least direct gap with it is estimated in the same way. HSE06 itself wasn't run with the coupling, which the build that ran it can't add with 4f electrons in the core.", "The remaining notes are on the crystal's structure and ground state.", "The earlier builds can't add it with PAW files that hold 4f electrons in the core. The two runs' gaps are 1.29 eV with the coupling and 2.06 eV without it, and the gap that is given adds that change to the ground state's own."]}, "run_times": {"this_property": ["Our DFT code, HSE06 single point with band energies (12 atoms, 3×3×3 k-mesh, bands at 8 k-points): 2.1 min on 16 vCPUs (AMD EPYC)."]}}